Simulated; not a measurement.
{"formula": "Ga3HfCl7", "space_group": "Cm", "property": "effective masses", "method": {"name": "r²SCAN+rVV10 without spin–orbit coupling or phonons, as the bare bands' conductivity masses, averaged over each edge's carriers at 300 K", "program": "The DFT code and BoltzTraP2 26.3.1", "known_error": "In our tests against HSE06 with spin–orbit coupling, r²SCAN's mean masses were 8% off for the electrons of 12 semiconductors and 13% off for the holes of nine, which were mostly too light."}, "notes": ["A carrier's mass is the harmonic mean over directions.", "The distance to the next band is the least at one k-point, among the states within 0.1 eV of the edge.", "Coordinates of k are in the reciprocal axes of the conventional cell.", "The remaining notes are on the crystal's structure and ground state.", "The gap of a halide in r²SCAN+rVV10 is typically 25 to 35% too narrow, by our tests."], "caution": "The crystal's structure or ground state is in some doubt; see the notes after the results.", "values": {"electron_mass_mₑ": 2.4, "electron_masses_by_direction_mₑ": {"along b": 1.1, "at 9° from a": 4.3, "at 9° from the normal to the ab plane": 6.0}, "electron_density_of_states_mass_mₑ": 5.9, "effective_density_of_conduction_states_at_300_K_per_cm3": 3.6e+20, "conduction_bottom_at": "near k = (0.4, 0.53, −0.33)", "distance_to_the_next_conduction_band_eV": 0.13, "hole_mass_mₑ": 1.2, "hole_masses_by_direction_mₑ": {"along c": 0.57, "along b": 1.4, "normal to the bc plane": 9.7}, "hole_density_of_states_mass_mₑ": 2.5, "effective_density_of_valence_states_at_300_K_per_cm3": 1e+20, "valence_top_at": "zone-boundary point k = (0.5, 0.5, 0)", "distance_to_the_next_valence_band_eV": 0.4}, "structure": {"cell": {"a": 9.758, "b": 9.741, "c": 6.732, "beta": 113.3}, "sites": [["Ga", "2a", 0, 0, 0], ["Ga", "4b", -0.0467, 0.2374, 0.548], ["Hf", "2a", 0.4452, 0, 1.0536], ["Cl", "2a", -0.0562, 0, 0.3174], ["Cl", "2a", 0.3016, 0, 0.2926], ["Cl", "2a", 0.5864, 0, 0.8299], ["Cl", "4b", 0.1065, 0.3211, 0.2905], ["Cl", "4b", 0.2779, 0.1803, 0.8432]], "relaxed_in": "r²SCAN+rVV10", "starting_structure": "a calculated one from the Alexandria database"}, "ground_state": {"method": "r²SCAN+rVV10", "program": "dft", "energy_above_hull_meV_per_atom": 83, "magnetic_order": "none"}, "notes_on_the_results": {"notes": ["The remaining notes are on the crystal's structure and ground state.", "The crystal's relaxation moved far from the starting structure.", "The crystal's strongest bonds, judged by their lengths, formed chains before its relaxation, and now form a three-dimensional network."]}, "run_times": {"this_property": ["r²SCAN+rVV10 single point with band energies, 5 runs (11 atoms, 36 k-points): from 10 s (bands at 282 k-points) to 32 s (bands at 320 k-points) on 16 vCPUs, summing to 1.9 min.", "r²SCAN+rVV10 single point with band energies (11 atoms, 36 k-points, bands at 1 k-point): 9 s on 4 vCPUs (Intel Xeon).", "BoltzTraP2, band interpolation and Boltzmann transport (11 atoms, 5 bands, 565 irreducible k-points): 6 s on 4 vCPUs (AMD EPYC).", "Together these used 31 vCPU-minutes."]}}